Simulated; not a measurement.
{"material": "amorphous Si₇₄Zn₂₀Ti₆ oxide", "family": "silicate glasses and oxynitrides", "design": {"base": "Si", "second": "Ti", "second_percent": 6, "third": "Zn", "third_percent": 20, "fourth": null, "fourth_percent": 0, "nitrogen": 0}, "nominal_atomic_percent": {"O": 64.29, "Si": 26.43, "Ti": 2.14, "Zn": 7.14}, "method": "The learned potential PET-MAD-S 1.6 cooled 6 melts of about 98 atoms (starting temperature 3900 to 4400 K) at 86 to 96 K/ps, with its pressure corrected to DFT's, to 45% of their starting temperature, and then to 300 K in a few ps. r²SCAN+rVV10 then relaxed each glass's atoms and volume at 0 K. Springs kept the hot anions from pairing. So fast a quench leaves more disorder than a real glass has, and the composition may really crystallise or unmix. VASP then calculated the cells in r²SCAN+rVV10 at one k-point, without spin. A cell counts as relaxed if no force is over 0.15 eV/Å. A learned potential proposes how the ions follow a strain or a field, and directions in which it slides are pinned. That can leave one cell's modulus a fifth too high. The moduli are Voigt's averages, an upper bound. Neighbours are counted within 1.32 times the cation's usual distance to its three nearest anions, and their means are over the cations. The mean bond length averages each kind of bond's median. The formation energy is from the elements' crystals and molecules, whose runs had their own cutoff and k-meshes, with no correction. The electrons' responses are plain r²SCAN's. The spectrum is of independent electrons on a finer mesh, with the empty bands raised by HSE06's shift. Tauc's line is fitted where α is 30,000 to 100,000 per cm, and no gap is given where it ends well below the cells' lowest transitions. The index is at 633 nm, from ε∞ in a finite field, with that spectrum's dispersion.", "check_against_measurements": {"summary": "Against measurements on dense films and bulk glasses of oxides and oxynitrides, this method's mean error, and its root-mean-square error in a change, were: density 1% low and 5% (45 cases); Young's modulus 18% low and 21% (29 cases); index 1% high and 3% (34 cases); dielectric constant κ 3% low and 37% (76 cases); Tauc gap 13% low and 23% (31 cases, and 1 with no value). Over amorphous materials of all sorts, they were 1% high and 2% for 50 bond lengths, and 1% high and 13% for 53 coordination numbers. No formation energy or thermal conductivity was compared.", "properties": {"density": {"bar": "met", "least_change_taken_as_resolved": "12%"}, "Young's modulus": {"bar": "missed, with an error in a change of 21% (23% among films), against a bar of 11% and 64% for predicting no change", "least_change_taken_as_resolved": "26%"}, "refractive index": {"bar": "missed, with an error in a change of 4.1% among films, against a bar of 3.5% and 19% for predicting no change", "least_change_taken_as_resolved": "7%"}, "dielectric constant κ": {"bar": "missed, with an error in a change of 37% (45% among films), against a bar of 15% and 90% for predicting no change", "least_change_taken_as_resolved": "45%"}, "Tauc gap": {"bar": "missed, with an error in a change of 23%, against a bar of 9% and 39% for predicting no change", "least_change_taken_as_resolved": "26%"}, "mean bond length": {"bar": "missed, with an error in a change of 2.7% among films, against a bar of 2% and 22% for predicting no change", "least_change_taken_as_resolved": "4%"}, "mean coordination number": {"bar": "missed, with an error in a change of 13% (15% among films), against a bar of 10% and 69% for predicting no change", "least_change_taken_as_resolved": "17%"}}}, "density_g_per_cm3": {"mean": 2.741, "standard_error": 0.09, "cells": 6}, "youngs_modulus_gpa": {"mean": 64.955, "standard_error": 6.011, "cells": 6}, "refractive_index": {"mean": 1.579, "standard_error": 0.013, "cells": 4}, "static_dielectric_constant": {"mean": 5.531, "standard_error": 0.299, "cells": 4}, "tauc_gap_ev": {"mean": 4.762, "standard_error": 0.31, "cells": 4}, "mean_coordination": {"mean": 4.028, "standard_error": 0.05, "cells": 6}, "mean_bond_length_angstrom": {"mean": 1.708, "standard_error": 0.006, "cells": 6}, "formation_energy_ev_per_atom": {"mean": -2.766, "standard_error": 0.007, "cells": 6}, "reuss_lower_bound_on_youngs_modulus_gpa": 58.136, "neighbours": {"O": {"Si": {"number": 1.65, "median_distance_angstrom": 1.623}, "Ti": {"number": 0.161, "median_distance_angstrom": 1.868}, "Zn": {"number": 0.426, "median_distance_angstrom": 1.977}}, "Si": {"O": {"number": 4.019, "median_distance_angstrom": 1.623}}, "Ti": {"O": {"number": 4.692, "median_distance_angstrom": 1.868}}, "Zn": {"O": {"number": 3.857, "median_distance_angstrom": 1.977}}}, "spectrum": {"note": "Near and below the gap it includes the defect states that so fast a quench leaves.", "photon_energy_ev": [3.8, 4.3, 4.8, 5.3, 5.8, 6.3, 6.8, 7.3, 7.8], "epsilon_2": [0.0, 0.0, 0.019, 0.123, 0.244, 0.49, 0.582, 0.657, 0.697]}, "notes_on_the_results": {"remarks": ["HSE06's highest filled and lowest empty levels at Γ, which may be a defect's, lie 4.53, 5.31, 4.92, 4.38 eV apart in the cells. It puts the six levels on each side of the gap 1.37 eV further apart, on average, than r²SCAN does.", "Tauc's line is fitted to the cells' mean r²SCAN spectrum of independent electrons, raised by that much, where α is 30,000 to 100,000 cm⁻¹. α first reaches 10,000 cm⁻¹ at 5.00 eV and 100,000 cm⁻¹ at 6.40 eV.", "The cells' own indices are 1.608, 1.553, 1.563, 1.590, and those cells' mean density is 2.792 g/cm³."]}, "run_times": ["melt and quench on the learned potential PET-MAD-S 1.6 (with VASP's single points, to correct its pressure), 6 runs (98 to 101 atoms): 8,102 to 8,689 s each on 4 vCPUs (AMD EPYC).", "r²SCAN+rVV10 relaxation in VASP, 6 runs (98 to 101 atoms): 477 to 2,587 s each on 16 vCPUs (AMD EPYC).", "r²SCAN response to a field in VASP, 4 runs (98 atoms): 902 to 1,914 s each on 16 vCPUs (AMD EPYC, Intel Xeon).", "r²SCAN response to a field in VASP (again, by damped steps, as the Born charges had missed their sum rule), 3 runs (98 atoms): 1,598 to 2,423 s each on 16 vCPUs (AMD EPYC, Intel Xeon).", "r²SCAN+rVV10 force constants in VASP, 4 runs (98 atoms): 977 to 1,352 s each on 16 vCPUs (AMD EPYC, Intel Xeon).", "r²SCAN+rVV10 elastic constants in VASP, 6 runs (98 to 101 atoms): 1,661 to 3,390 s each on 16 vCPUs (AMD EPYC, Intel Xeon).", "HSE06 levels in VASP, 4 runs (98 atoms): 157 to 250 s each on 16 vCPUs (AMD EPYC).", "r²SCAN optical spectrum in VASP, 4 runs (98 atoms): 482 to 724 s each on 16 vCPUs (AMD EPYC)."]}